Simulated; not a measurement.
{"series": "TiCl3*, on the clean faces of conductors", "what_changes": "the face", "about": "These values are gathered from the members' own records, and the series may have further members that aren't given here. A pair of members is compared in the methods that have both. The methods disagree on it if two put it in opposite orders, each by more than any stated margin, and it's otherwise too close to tell if one is within that margin. Signs are counted likewise. A percentage is null where the mean size is within the margin. Agreement between methods doesn't show that they're right.", "quantities": [{"quantity": "the energy of TiCl3(g) → TiCl3*, in eV", "methods_and_checks": ["Plane-wave PAW DFT. rev-vdW-DF2 made the structures and vibrations, from starts that learned potentials proposed, and r²SCAN+rVV10, optB88-vdW and RPBE are single points on those structures. optB88-vdW is close kin to rev-vdW-DF2, so their agreement shows little, and RPBE has no dispersion, so it binds large fragments too weakly. A star marks what is adsorbed. Each fragment is alone in its cell on a clean face, where a film that grows is crowded and rough. Energies are electronic, with no zero-point energy unless they say so. Against 9 binding energies of H, O and small molecules on Ru, Rh and Ir, derived from measurements, the mean absolute error was 0.33 eV (29% of the mean size) in rev-vdW-DF2, 0.49 (43%) in r²SCAN+rVV10, 0.33 (29%) in optB88-vdW and 0.29 (25%) in RPBE. In rev-vdW-DF2, all of them were too strong. RPBE's error is mostly that of NH₃ and two alkanes, which it binds too weakly or not at all. In rev-vdW-DF2, 7 differences between them of over 0.2 eV (0.61 on average) were 25% off, and 100% had the right sign. So rev-vdW-DF2 missed our pass mark (0.2 eV and 25%, with differences under 50% off and 85% right in sign). Trends between faces are barely tested. No measured case had a halogen, a precursor or a large ligand, or was on Mo or a compound. In all 26 whole reactions that were checked against tabulated enthalpies (of metal halides, carbonyls and RuO₄), all four methods put the way from the gaseous precursor to the film too far uphill, by a mean 1.6 to 1.9 eV a molecule (47% to 57% of the mean size). Their spread doesn't show this error, and how it's shared among the steps is unknown."], "members": [{"member": "Al₃Ti(110)", "note": "It has a moment in r²SCAN+rVV10 that differs from rev-vdW-DF2's by over 2 μB, so that energy may include the slab's own magnetism.", "rev-vdW-DF2": -2.64, "r²SCAN+rVV10": -2.69, "optB88-vdW": -2.62, "RPBE": -1.54}, {"member": "C49-TiSi₂(021)", "note": "It moves an atom of the slab by 1.33 Å, so it doesn't simply lie on the face as that was cut.", "rev-vdW-DF2": -2.46, "r²SCAN+rVV10": -2.42, "optB88-vdW": -2.48, "RPBE": -0.9}, {"member": "C54-TiSi₂(111)", "rev-vdW-DF2": -1.95, "r²SCAN+rVV10": -1.8, "optB88-vdW": -1.98, "RPBE": -0.89}, {"member": "C54-TiSi₂(131)", "rev-vdW-DF2": -4.41, "r²SCAN+rVV10": -4.48, "optB88-vdW": -4.41, "RPBE": -3.15}, {"member": "TiN(100)", "rev-vdW-DF2": -3.32, "r²SCAN+rVV10": -3.58, "optB88-vdW": -3.41, "RPBE": -1.82}, {"member": "TiSi(210)", "rev-vdW-DF2": -3.21, "r²SCAN+rVV10": -3.13, "optB88-vdW": -3.17, "RPBE": -1.78}, {"member": "Ti₅Si₃(0001)", "note": "It has no spin in r²SCAN+rVV10, which would make the slab a stronger magnet. Its energy includes rev-vdW-DF2's change with spin less the clean slab's, of -0.03 eV. It had the program's warning on its electronic state: changed order, unconfirmed state.", "rev-vdW-DF2": -4.34, "r²SCAN+rVV10": -4.35, "optB88-vdW": -4.25, "RPBE": -2.93}, {"member": "γ-TiAl(110)", "note": "It has a moment, but r²SCAN+rVV10 would make the whole slab a magnet. So that method ran without spin, and its energy includes rev-vdW-DF2's change with spin, of -0.01 eV. It has a moment in RPBE that differs from rev-vdW-DF2's by over 2 μB, so that energy may include the slab's own magnetism.", "rev-vdW-DF2": -2.77, "r²SCAN+rVV10": -2.72, "optB88-vdW": -2.75, "RPBE": -1.76}], "agreement": {"margin": 0.05, "all methods but RPBE": {"on_each_member's_sign": {"agree": 8, "disagree": 0}, "on_each_pair's_order": {"agree": 27, "disagree": 0, "too_close_to_tell": 1}}, "all methods": {"on_each_member's_sign": {"agree": 8, "disagree": 0}, "on_each_pair's_order": {"agree": 24, "disagree": 0, "too_close_to_tell": 4}}, "r²SCAN+rVV10 against rev-vdW-DF2": {"on_each_member's_sign": {"agree": 8, "disagree": 0}, "on_each_pair's_order": {"agree": 27, "disagree": 0, "too_close_to_tell": 1}, "mean_difference": -0.00875, "mean_absolute_difference_as_percent_of_the_mean_size": 2.8, "mean_absolute_difference_in_changes_between_members_as_percent_of_their_mean_size": 13.6}, "optB88-vdW against rev-vdW-DF2": {"on_each_member's_sign": {"agree": 8, "disagree": 0}, "on_each_pair's_order": {"agree": 28, "disagree": 0}, "mean_difference": 0.00375, "mean_absolute_difference_as_percent_of_the_mean_size": 1.2, "mean_absolute_difference_in_changes_between_members_as_percent_of_their_mean_size": 6.0}, "RPBE against rev-vdW-DF2": {"on_each_member's_sign": {"agree": 8, "disagree": 0}, "on_each_pair's_order": {"agree": 25, "disagree": 0, "too_close_to_tell": 3}, "mean_difference": 1.29, "mean_absolute_difference_as_percent_of_the_mean_size": 41.2, "mean_absolute_difference_in_changes_between_members_as_percent_of_their_mean_size": 24.7}}}]}